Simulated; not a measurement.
{"subject": "Segregation of Cu in place of Si, at charge 0, to the Σ19 (331)[1-10] symmetric tilt boundary of Si (diamond)", "series": ["Guests in place of Si at the Σ19 (331)[1-10] symmetric tilt boundary of Si (diamond), in which the guest or its charge changes", "Cu in place of Si, at charge 0, at the grain boundaries of Si (diamond), in which the boundary changes"], "method": "Plane-wave PAW r²SCAN, at a cutoff of 450 eV, with no spin–orbit coupling, zero-point energy or entropy. The periodic cell has 156 sites and one guest for every 0.97 nm² of the boundary, 10.2 Å from its images. Its size is fixed, and its second boundary is 16.3 Å away. The learned potential PET-MAD proposed forms at the boundary from 36 starts. r²SCAN relaxed 8 of those forms, mostly the likeliest to be lowest, and then 9 distortions of its lowest. The perfect crystal, in a cell of 216 sites, was searched likewise. Throughout, the perfect crystal included, the guest replaces one Si atom. It may prefer another sort of site, which isn't compared here. A guest beside a vacancy wasn't tried, and a large one may lie lower there. Relaxations ran to 0.015 eV/Å, looser than the program's default, on 5 k-points with a Gaussian smearing of 0.01 eV. Each energy is a single point, with a search for lower electronic states, extrapolated to no smearing. The other cells' meshes are about as dense. The other methods are such single points on r²SCAN's lowest structures, scaled to their own volume of Si: HSE06 (360 eV, lengths × 0.999), DD-PBE0 (360 eV, lengths × 1.0024) and PBEsol (360 eV, lengths × 0.9978). DD-PBE0 is the dielectric-dependent hybrid, with 8.5% of exact exchange, from r²SCAN's ε∞ of the crystal. The hybrids' search is the program's lighter one, without its test of stability. Levels are one-electron energies, averaged over the k-points and counted from the perfect crystal's valence edge in the same method. Up to four near the gap are listed, if they lie in it or have a fifth of their weight near the guest. Neighbours are an element's atoms up to 1.25 times as far as its nearest. A segregation energy is a form's energy less that of the guest's lowest form in the perfect crystal, so a negative one means that the boundary binds it. Whether the guest would dissolve or precipitate isn't tested.", "known_errors": "In our tests on 11 cases in semiconductors, twice the area moved the lowest segregation energy by 0.02 eV on average (5% of the mean size, and at most 0.15 eV). Harder searches on other potentials found a form over 0.05 eV lower, in the bulk or at the boundary, in none of 20 random cases.", "lab_check": "Too few measurements could be compared to pass or fail our segregation energies in semiconductors. The mean error of r²SCAN was 0.62 eV for 3 enthalpies in polycrystalline Si (52% of their size, with all of ours too weakly bound). The median of three of our higher-energy boundaries stood for a polycrystal.", "clean_boundary": {"method": "r²SCAN", "crystal": "diamond", "sigma": 19, "disorientation_deg": 26.53, "energy_J_m2": 0.342, "excess_volume_A": 0.04, "work_of_separation_J_m2": 3.09, "roomiest_hole_radius_A": 2.69, "roomiest_hole_radius_in_the_bulk_A": 2.36, "repeat_in_coincidence_cells": 1, "found_by": "A search of 798 trials on interatomic potentials, ranked by the learned PET-MAD, varied the grains' slide, the boundary's number of atoms and its repeat, at the crystal's composition. r²SCAN relaxed the lowest candidates, and this is the lowest of those that ended soundly, or the simplest that ties with it."}, "gap_of_the_perfect_crystal_eV": {"r²SCAN": 0.77, "HSE06": 1.14, "DD-PBE0": 0.99, "PBEsol": 0.47}, "doubts": ["Some of these results are doubtful; see the notes after them."], "in_the_perfect_crystal": [{"form": "in place of Si", "r²SCAN": {"site_without_the_guest": {"neighbours": "4 Si at a mean 2.36 Å", "Voronoi_volume_A3": 20.2}, "guest_to_neighbours_A": {"Si": [2.32, 2.32, 2.32, 2.32]}, "guest_Voronoi_volume_A3": 19.4, "largest_move_of_the_host_A": 0.04, "guest_Bader_charge_e": -0.32, "guest_Hirshfeld_moment_muB": 0.5, "cell_moment_muB": 3.0, "levels": [{"eV": 0.04, "filling": 1.0, "share_on_the_guest": 0.09, "share_within_3.2_A": 0.25}, {"eV": 0.3, "filling": 0.0, "share_on_the_guest": 0.17, "share_within_3.2_A": 0.47}, {"eV": 0.37, "filling": 0.0, "share_on_the_guest": 0.17, "share_within_3.2_A": 0.46}, {"eV": 0.41, "filling": 0.0, "share_on_the_guest": 0.16, "share_within_3.2_A": 0.45}]}, "HSE06": {"guest_Hirshfeld_moment_muB": 0.51, "levels": [{"eV": 0.02, "filling": 1.0, "share_on_the_guest": 0.07, "share_within_3.2_A": 0.22}, {"eV": 0.62, "filling": 0.0, "share_on_the_guest": 0.16, "share_within_3.2_A": 0.49}, {"eV": 0.69, "filling": 0.0, "share_on_the_guest": 0.16, "share_within_3.2_A": 0.48}, {"eV": 0.72, "filling": 0.0, "share_on_the_guest": 0.16, "share_within_3.2_A": 0.48}]}, "DD-PBE0": {"guest_Hirshfeld_moment_muB": 0.49}, "PBEsol": {"guest_Hirshfeld_moment_muB": 0.35}}], "at_the_boundary": [{"form": "in place of Si, on the plane", "such_places_per_nm2": 3.1, "r²SCAN": {"site_without_the_guest": {"neighbours": "4 Si at a mean 2.33 Å", "Voronoi_volume_A3": 19.4}, "guest_to_neighbours_A": {"Si": [2.28, 2.3, 2.3, 2.31]}, "guest_Voronoi_volume_A3": 19.2, "largest_move_of_the_host_A": 0.27, "guest_Bader_charge_e": -0.36, "guest_Hirshfeld_moment_muB": 0.1, "cell_moment_muB": 0.6, "levels": [{"eV": 0.01, "filling": 0.8, "share_on_the_guest": 0.15, "share_within_3.2_A": 0.42}, {"eV": 0.18, "filling": 0.2, "share_on_the_guest": 0.17, "share_within_3.2_A": 0.47}, {"eV": 0.75, "filling": 0.0, "share_on_the_guest": 0.17, "share_within_3.2_A": 0.46}, {"eV": 0.77, "filling": 0.0, "share_on_the_guest": 0.17, "share_within_3.2_A": 0.46}], "segregation_energy_eV": -0.43}, "HSE06": {"guest_Hirshfeld_moment_muB": 0.11, "levels": [{"eV": 0.05, "filling": 0.8, "share_on_the_guest": 0.14, "share_within_3.2_A": 0.42}, {"eV": 0.42, "filling": 0.2, "share_on_the_guest": 0.17, "share_within_3.2_A": 0.51}, {"eV": 1.13, "filling": 0.0, "share_on_the_guest": 0.16, "share_within_3.2_A": 0.46}, {"eV": 1.16, "filling": 0.0, "share_on_the_guest": 0.16, "share_within_3.2_A": 0.45}]}, "DD-PBE0": {"guest_Hirshfeld_moment_muB": 0.03}, "PBEsol": {"guest_Hirshfeld_moment_muB": 0.03}}, {"form": "in place of Si, on the plane (the roomiest site)", "such_places_per_nm2": 3.1, "r²SCAN": {"site_without_the_guest": {"neighbours": "4 Si at a mean 2.38 Å", "Voronoi_volume_A3": 21.9}, "guest_to_neighbours_A": {"Si": [2.34, 2.34, 2.35, 2.35]}, "guest_Voronoi_volume_A3": 21.4, "largest_move_of_the_host_A": 0.15, "guest_Bader_charge_e": -0.26, "guest_Hirshfeld_moment_muB": 0.0, "levels": [{"eV": -0.21, "filling": 0.9, "share_on_the_guest": 0.09, "share_within_3.2_A": 0.29}, {"eV": -0.03, "filling": 0.6, "share_on_the_guest": 0.13, "share_within_3.2_A": 0.39}, {"eV": 0.41, "filling": 0.0, "share_on_the_guest": 0.2, "share_within_3.2_A": 0.5}], "segregation_energy_eV": -0.42}}, {"form": "in place of Si, 3.9 Å from the plane", "such_places_per_nm2": 6.19, "r²SCAN": {"site_without_the_guest": {"neighbours": "4 Si at a mean 2.37 Å", "Voronoi_volume_A3": 20.3}, "guest_to_neighbours_A": {"Si": [2.32, 2.32, 2.33, 2.34]}, "guest_Voronoi_volume_A3": 19.4, "largest_move_of_the_host_A": 0.22, "guest_Bader_charge_e": -0.3, "guest_Hirshfeld_moment_muB": 0.1, "cell_moment_muB": 0.6, "levels": [{"eV": 0.03, "filling": 0.8, "share_on_the_guest": 0.14, "share_within_3.2_A": 0.41}, {"eV": 0.15, "filling": 0.2, "share_on_the_guest": 0.16, "share_within_3.2_A": 0.44}, {"eV": 0.38, "filling": 0.0, "share_on_the_guest": 0.17, "share_within_3.2_A": 0.46}, {"eV": 0.47, "filling": 0.0, "share_on_the_guest": 0.17, "share_within_3.2_A": 0.47}], "segregation_energy_eV": -0.3}}, {"form": "in place of Si, 3.8 Å from the plane", "such_places_per_nm2": 6.19, "r²SCAN": {"site_without_the_guest": {"neighbours": "4 Si at a mean 2.33 Å", "Voronoi_volume_A3": 19.6}, "guest_to_neighbours_A": {"Si": [2.27, 2.27, 2.28, 2.3]}, "guest_Voronoi_volume_A3": 18.4, "largest_move_of_the_host_A": 0.27, "guest_Bader_charge_e": -0.43, "guest_Hirshfeld_moment_muB": 0.1, "cell_moment_muB": 0.6, "levels": [{"eV": 0.13, "filling": 0.8, "share_on_the_guest": 0.14, "share_within_3.2_A": 0.42}, {"eV": 0.26, "filling": 0.2, "share_on_the_guest": 0.16, "share_within_3.2_A": 0.45}, {"eV": 0.56, "filling": 0.0, "share_on_the_guest": 0.17, "share_within_3.2_A": 0.46}, {"eV": 0.61, "filling": 0.0, "share_on_the_guest": 0.17, "share_within_3.2_A": 0.47}], "segregation_energy_eV": -0.3}}, {"form": "in place of Si, 2.2 Å from the plane", "such_places_per_nm2": 6.19, "r²SCAN": {"site_without_the_guest": {"neighbours": "4 Si at a mean 2.38 Å", "Voronoi_volume_A3": 20.8}, "guest_to_neighbours_A": {"Si": [2.33, 2.34, 2.36, 2.37]}, "guest_Voronoi_volume_A3": 19.9, "largest_move_of_the_host_A": 0.17, "guest_Bader_charge_e": -0.24, "guest_Hirshfeld_moment_muB": 0.04, "cell_moment_muB": 0.2, "levels": [{"eV": -0.04, "filling": 0.6, "share_on_the_guest": 0.14, "share_within_3.2_A": 0.39}, {"eV": -0.01, "filling": 0.4, "share_on_the_guest": 0.15, "share_within_3.2_A": 0.43}, {"eV": 0.28, "filling": 0.0, "share_on_the_guest": 0.16, "share_within_3.2_A": 0.47}, {"eV": 0.33, "filling": 0.0, "share_on_the_guest": 0.17, "share_within_3.2_A": 0.48}], "segregation_energy_eV": -0.28}}, {"form": "in place of Si, 1.2 Å from the plane", "such_places_per_nm2": 6.19, "r²SCAN": {"site_without_the_guest": {"neighbours": "4 Si at a mean 2.35 Å", "Voronoi_volume_A3": 20.9}, "guest_to_neighbours_A": {"Si": [2.28, 2.31, 2.36, 2.36]}, "guest_Voronoi_volume_A3": 20.8, "largest_move_of_the_host_A": 0.18, "guest_Bader_charge_e": -0.31, "guest_Hirshfeld_moment_muB": 0.04, "cell_moment_muB": 0.2, "levels": [{"eV": 0.01, "filling": 0.6, "share_on_the_guest": 0.16, "share_within_3.2_A": 0.45}, {"eV": 0.07, "filling": 0.4, "share_on_the_guest": 0.17, "share_within_3.2_A": 0.47}, {"eV": 0.4, "filling": 0.0, "share_on_the_guest": 0.19, "share_within_3.2_A": 0.48}, {"eV": 0.44, "filling": 0.0, "share_on_the_guest": 0.18, "share_within_3.2_A": 0.48}], "segregation_energy_eV": -0.24}}, {"form": "in place of Si, 1.6 Å from the plane (the tightest site)", "such_places_per_nm2": 6.19, "r²SCAN": {"site_without_the_guest": {"neighbours": "4 Si at a mean 2.33 Å", "Voronoi_volume_A3": 19.1}, "guest_to_neighbours_A": {"Si": [2.25, 2.28, 2.32, 2.32]}, "guest_Voronoi_volume_A3": 17.6, "largest_move_of_the_host_A": 0.3, "guest_Bader_charge_e": -0.4, "guest_Hirshfeld_moment_muB": 0.03, "cell_moment_muB": 0.2, "levels": [{"eV": 0.21, "filling": 0.6, "share_on_the_guest": 0.15, "share_within_3.2_A": 0.49}, {"eV": 0.26, "filling": 0.4, "share_on_the_guest": 0.15, "share_within_3.2_A": 0.49}, {"eV": 0.62, "filling": 0.0, "share_on_the_guest": 0.15, "share_within_3.2_A": 0.51}, {"eV": 0.64, "filling": 0.0, "share_on_the_guest": 0.15, "share_within_3.2_A": 0.51}], "segregation_energy_eV": -0.22}}], "lowest_form": {"segregation_energy_eV": {"r²SCAN": -0.43, "HSE06": -0.51, "DD-PBE0": -0.47, "PBEsol": -0.46}, "agreement": "The methods agree on the sign. In r²SCAN, HSE06, DD-PBE0 and PBEsol the boundary binds the guest. They span 0.08 eV, or 16% of the largest."}, "structure": {"about": "The lowest form at the boundary, relaxed in r²SCAN, in Å, from the guest outwards. The boundary is normal to z.", "cell": [[5.774, 8.39, 0.0], [-5.774, 8.39, 0.0], [0.0, 0.0, 32.549]], "atoms": "Cu 0.00 0.00 0.00; Si 1.87 1.31 0.00; Si -0.06 -1.83 1.40; Si -0.06 -1.83 -1.40; Si -1.93 1.26 0.00; Si -0.04 -0.79 3.53; Si -0.04 -0.79 -3.53; Si 1.89 2.24 2.19; Si 1.89 2.24 -2.19; Si -1.95 2.23 -2.19; Si -1.95 2.23 2.18; Si 3.76 -0.08 0.00; Si 1.92 -3.06 1.18; Si 1.92 -3.07 -1.18; Si -3.85 -0.09 0.00; Si -2.02 -3.08 -1.18; Si -2.02 -3.08 1.18; Si 1.87 0.54 3.85; Si 1.87 0.54 -3.86; Si -1.95 0.53 -3.86; Si -1.96 0.54 3.86; Si -0.04 3.54 -2.60; Si -0.04 3.54 2.60; Si 3.80 -1.72 1.64; Si 3.80 -1.72 -1.64; Si -3.89 -1.73 -1.64; Si -3.89 -1.73 1.64; Si 3.80 -0.80 3.74; Si 3.80 -0.80 -3.74; Si -3.88 -0.80 3.74; Si -3.88 -0.80 -3.74; Si -0.05 5.40 -1.19; Si -0.05 5.40 1.19; Si -0.04 -2.60 5.07; Si -0.04 -2.60 -5.07; Si 1.89 -4.89 2.61; Si 1.89 -4.89 -2.61; Si -1.96 -4.89 2.63; Si -1.96 -4.89 -2.63; Si 1.88 -3.95 4.80; Si 1.89 -3.95 -4.80; Si 1.88 1.41 6.06; Si 1.88 1.40 -6.06; Si -1.96 -3.95 4.81; Si -1.96 -3.95 -4.81; Si -1.95 1.40 -6.07; Si -1.96 1.41 6.07; Si -0.04 4.44 -4.81; Si -0.04 4.44 4.81; Si -0.04 -6.18 2.19; Si -0.04 -6.18 -2.19; Si 3.81 -2.63 5.18; Si 3.81 -2.63 -5.18; Si -0.04 2.73 6.42; Si -0.04 2.72 -6.43; Si -3.89 -2.63 5.18; Si -3.88 -2.63 -5.18; Si -0.04 -7.18 0.00; Si -0.04 -1.71 7.27; Si -0.04 -1.71 -7.27; Si 1.89 -0.39 7.61; Si 1.89 -0.39 -7.61; Si -1.96 -0.39 7.61; Si -1.96 -0.40 -7.61; Si 3.81 2.72 6.42; Si 3.81 2.72 -6.42; Si -3.89 2.72 6.42; Si -3.89 2.72 -6.42; Si 3.81 -1.73 7.34; Si 3.81 -1.73 -7.34; Si -3.89 -1.73 7.34; Si -3.89 -1.73 -7.34; Si -0.04 -7.86 3.89; Si -0.04 -7.86 -3.90; Si -0.04 -6.98 6.09; Si -0.04 -6.98 -6.09; Si -0.04 3.60 8.63; Si -0.04 3.60 -8.63; Si -0.04 -3.45 8.86; Si -0.04 -3.45 -8.86; Si 1.88 0.48 9.82; Si 1.89 0.48 -9.82; Si -1.96 0.48 9.82; Si -1.96 0.48 -9.82; Si 1.89 -4.79 8.62; Si 1.89 -4.80 -8.62; Si -1.97 -4.79 8.62; Si -1.96 -4.80 -8.62; Si -0.04 1.79 10.16; Si -0.04 1.79 -10.16; Si 1.89 4.93 8.91; Si 1.89 4.93 -8.92; Si -1.96 4.93 8.91; Si -1.96 4.93 -8.91; Si 3.81 1.79 10.16; Si 3.81 1.79 -10.16; Si -3.89 1.79 10.16; Si -3.89 1.79 -10.16; Si -0.04 7.99 -7.63; Si -0.04 7.99 7.62; Si -0.04 -2.56 11.04; Si -0.04 -2.56 -11.05; Si 1.88 -1.24 11.44; Si 1.88 -1.24 -11.44; Si -1.96 -1.24 11.44; Si -1.96 -1.24 -11.44; Si 3.81 -2.56 11.08; Si 3.81 -2.56 -11.08; Si -3.89 -2.56 11.08; Si -3.89 -2.56 -11.08; Si -0.04 -7.92 9.82; Si -0.04 -7.92 -9.82; Si -0.04 2.66 12.36; Si -0.04 2.66 -12.36; Si 3.81 2.66 12.36; Si 3.81 2.66 -12.36; Si -3.89 2.66 12.36; Si -3.89 2.66 -12.36; Si -0.04 -4.39 12.50; Si -0.04 -4.39 -12.51; Si 1.89 3.99 12.52; Si 1.89 3.99 -12.52; Si -1.96 3.99 12.52; Si -1.96 3.99 -12.52; Si -0.04 7.15 11.45; Si -0.04 7.15 -11.45; Si 1.89 -0.33 13.66; Si 1.89 -0.33 -13.67; Si -1.96 -0.33 13.66; Si -1.96 -0.33 -13.67; Si -0.04 0.97 14.07; Si -0.04 0.97 -14.07; Si 3.81 0.97 14.06; Si 3.81 0.97 -14.07; Si -3.89 0.97 14.06; Si -3.89 0.97 -14.07; Si -0.04 -3.47 14.61; Si -0.04 -3.47 -14.61; Si 1.89 -2.19 15.08; Si 1.89 -2.19 -15.08; Si -1.96 -2.19 15.08; Si -1.96 -2.19 -15.08; Si 1.89 4.92 14.62; Si 1.89 4.92 -14.62; Si -1.96 4.92 14.62; Si -1.96 4.92 -14.62; Si -0.04 8.06 13.67; Si -0.04 8.06 -13.67; Si -0.04 6.20 15.08; Si -0.04 6.20 -15.08; Si -0.04 1.96 16.27; Si 1.89 3.30 16.27; Si -1.96 3.30 16.27; Si 3.81 1.96 16.27; Si -3.89 1.96 16.27; Si -0.04 -5.09 16.27"}, "notes_on_the_results": {"doubts": ["In HSE06, at the boundary, the program questioned a state or an energy (lower_energy_magnetic_state).", "In DD-PBE0, at the boundary, the program questioned a state or an energy (uneven_filling)."]}, "run_times": ["relaxations with the learned potential PET-MAD, which propose the guest's sites, 2 runs (156 to 216 atoms): 62 to 78 s each on 16 vCPUs (AMD EPYC, Intel Xeon).", "r²SCAN relaxation, 18 runs (156 to 216 atoms): 112 to 3,498 s each on 8 vCPUs (AMD EPYC).", "r²SCAN relaxation, 2 runs (156 to 216 atoms): 30 to 48 s each on one H200.", "r²SCAN relaxation, 3 runs (216 atoms): 1,298 to 4,903 s each on 16 vCPUs (AMD EPYC).", "r²SCAN single point, with a search for lower electronic states, in the DFT code, 2 runs (216 atoms): 15 to 35 s each on one H200.", "r²SCAN band edges of the perfect crystal (2 atoms): 3 s on 16 vCPUs (AMD EPYC).", "HSE06 stresses of the perfect crystal, for its lattice, in the DFT code (2 atoms): 7 s on 16 vCPUs (AMD EPYC).", "HSE06 single point, with a search for lower electronic states, in the DFT code, 2 runs (216 atoms): 31 to 40 s each on one H100.", "HSE06 band edges of the perfect crystal (2 atoms): 5 s on 16 vCPUs (AMD EPYC).", "r²SCAN electronic permittivity of the perfect crystal (2 atoms): 3 s on 16 vCPUs (AMD EPYC).", "DD-PBE0 stresses of the perfect crystal, for its lattice, in the DFT code (2 atoms): 12 s on 16 vCPUs (AMD EPYC).", "DD-PBE0 single point, with a search for lower electronic states, in the DFT code, 3 runs (156 to 216 atoms): 20 to 32 s each on one H200.", "DD-PBE0 band edges of the perfect crystal (2 atoms): 5 s on 16 vCPUs (AMD EPYC).", "PBEsol stresses of the perfect crystal, for its lattice, in the DFT code (2 atoms): 3 s on 16 vCPUs (AMD EPYC).", "PBEsol single point, with a search for lower electronic states, in the DFT code, 2 runs (216 atoms): 17 to 23 s each on one H200.", "PBEsol band edges of the perfect crystal (2 atoms): 4 s on 16 vCPUs (AMD EPYC).", "r²SCAN relaxation, in which at least one calculation stopped for want of memory, 2 runs: 712 to 1,169 s each on 8 vCPUs (AMD EPYC).", "r²SCAN relaxation (156 atoms): 30 s on one H100.", "r²SCAN single point, with a search for lower electronic states, in the DFT code, 8 runs (156 atoms): 390 to 1,145 s each on 8 vCPUs (AMD EPYC).", "HSE06 single point, with a search for lower electronic states, in the DFT code, 2 runs (156 atoms): 20 to 81 s each on one H200.", "DD-PBE0 single point, with a search for lower electronic states, in the DFT code (156 atoms): 27 s on one H100.", "PBEsol single point, with a search for lower electronic states, in the DFT code, 2 runs (156 atoms): 237 to 398 s each on 8 vCPUs (AMD EPYC)."]}